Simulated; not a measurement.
{"formula": "Hf11Ga10", "space_group": "I4/mmm", "property": "Bader charges", "method": {"name": "r²SCAN, with Bader's analysis of the density", "program": "our DFT code", "known_error": "In our tests on over 100 crystals, our DFT code's and VASP's mean charges of an element differed by 0.01 e in the median, and by about 0.3 e at most, in perchlorates, where our DFT code's match a calculation with all the electrons."}, "notes": ["Sites are numbered by element in the order of the structure's list, and are given only where an element's atoms differ by 0.05 e or more.", "A Bader charge is not an oxidation state: in a salt it's usually smaller, and in an alloy it also counts how the atoms share the space.", "Our own script averages the atoms' charges, and gives any maximum of the density on a bond between two like atoms of a non-metal or metalloid to those atoms.", "Electrons between the atoms, as in an electride, count as an atom's unless the density has a maximum there.", "The values leave out spin–orbit coupling."], "structure": {"cell": {"a": 10.291, "c": 14.684}, "sites": [["Hf", "4e", 0, 0, 0.3233], ["Hf", "8h", 0.1753, 0.1753, 0], ["Hf", "16n", 0, 0.2509, 0.1883], ["Hf", "16n", 0, 0.3337, 0.3965], ["Ga", "4d", 0, 0.5, 0.25], ["Ga", "4e", 0, 0, 0.1079], ["Ga", "8h", 0.373, 0.373, 0], ["Ga", "8i", 0.3569, 0, 0], ["Ga", "16m", 0.2067, 0.2067, 0.3269]], "relaxed_in": "r²SCAN", "starting_structure": "a measured one from the Crystallography Open Database"}, "values": {"mean_charges_e": {"Hf": 1.24, "Ga": -1.37}, "charges_of_unlike_sites_e": {"Hf1": 1.18, "Hf2": 1.36, "Hf3": 1.26, "Hf4": 1.19, "Ga1": -1.77, "Ga2": -1.73, "Ga3": -0.8, "Ga4": -1.64, "Ga5": -1.32}, "mean_basin_volumes_Å3": {"Hf": 16.1, "Ga": 21.2}}, "ground_state": {"method": "r²SCAN", "program": "our DFT code", "energy_above_hull_meV_per_atom": 22, "magnetic_order": "none"}, "run_times": {"this_property": ["Our DFT code, r²SCAN single point with Bader charges (42 atoms, 5×5×5 k-mesh): 67 s on 16 vCPUs (AMD EPYC)."]}}